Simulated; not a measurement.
{"title": "In(CH₃)₃(g) → In(CH₃)₂* + CH₃*, at the two atoms of one dimer (bare In and bare P) on InP(001)-2×4 with mixed dimers", "sort": "dissociative adsorption", "process": "epitaxy on InP from the vapour, or its doping, pretreatment or contamination", "equation": "In(CH₃)₃(g) → In(CH₃)₂* + CH₃*", "surface": "InP(001)-2×4 with mixed dimers: one In–P dimer on a whole layer of paired In atoms. It is clean. The site is the two atoms of one dimer (In and P), which are bare. In the equation, * marks a group on the surface.", "molecules": ["trimethylindium"], "series": [{"series": "dissociative adsorption, as the reaction changes (crystal: InP; face: (001)-2×4 with mixed dimers; cover of the other sites: none; at the two atoms of one dimer (bare In and bare P))", "what_changes": "the reaction", "here": "In(CH₃)₃(g) → In(CH₃)₂* + CH₃*"}, {"series": "dissociative adsorption, as the crystal changes (reaction: In(CH₃)₃(g) → In(CH₃)₂* + CH₃*; face: (001)-2×4 with mixed dimers; cover of the other sites: none; site: the two atoms of one dimer)", "what_changes": "the crystal", "here": "InP, at the two atoms of one dimer (bare In and bare P)"}, {"series": "dissociative adsorption, as the face changes (reaction: In(CH₃)₃(g) → In(CH₃)₂* + CH₃*; crystal: InP; cover of the other sites: none)", "what_changes": "the face", "here": "(001)-2×4 with mixed dimers, at the two atoms of one dimer (bare In and bare P)"}], "method": {"slab": "The slab has 7 atomic layers, and was built at the bulk's r²SCAN+rVV10 lattice constants. Its lowest two layers are held, as is the underside's ending of H on three dangling bonds in four. The top's reconstruction and cover were chosen, and weren't tested against others. For this record DFT relaxed all but the 56 held atoms of the slab's 124 (In₅₀P₅₀H₂₄), in a periodic cell of 16.65 by 16.65 Å at 90° (2.77 nm²) that is 27.5 Å high.", "dft": "Plane-wave PAW DFT in our DFT code, with a cutoff of 510 eV (around which the plane waves fade out), the single k-point (0.25, 0.25), Gaussian smearing of 0.02 eV and a dipole correction. Each gas is one molecule in a box, at the same cutoff. Structures were converged on r²SCAN+rVV10's own forces, to 0.03 eV/Å unless a doubt says otherwise, by our optimiser, in which a learned potential only chooses the next point. Each energy is then a single point with a search for lower electronic states, magnetic ones included. The values in HSE06-D3(BJ), rev-vdW-DF2, RPBE and ωB97M-V are such single points on r²SCAN+rVV10's structures, and not those methods' own minima or saddles. RPBE has no dispersion term, so can put a state that dispersion binds, as it does a large adsorbed molecule, far too high.", "search": "Paths were searched with the potential PET-MAD (PET-MAD-S 1.6, learned from r²SCAN without spin), with D3(BJ) added. From 2 choices of reacting atoms it relaxed 103 poses with the bonds half made, tried to climb from 16 of them to saddles, and drove the bonds from 10 other starts, and found 6 paths, repeats included. The choices were of these sorts: In(CH₃)₂ goes to the In atom and CH₃ to the P atom; In(CH₃)₂ goes to the P atom and CH₃ to the In atom. 2 of the lowest paths were then tried in DFT. The record gives one that runs downhill from the gas if there is one, and otherwise the lowest, preferring those without side reactions. Each saddle has a negative curvature in DFT, and was followed down on both sides. A lower path, or another reaction altogether, may exist. Any barrier between the gas and the path's start wasn't searched for in DFT.", "zero_point_terms": "They are harmonic, from the vibrations of 19 atoms at and around the reacting bonds, with all the others held. Each is for r²SCAN+rVV10's own states, and needn't suit a method whose value is between others.", "warnings": "The optimiser's points go through the program's interface for dynamics, which can warn of a trajectory's energy whenever the search jumps to an unrelated structure. A real change of electronic state at a given structure shows against its single point, and is then listed as a doubt."}, "known_errors": ["This sort of step missed our check against measurements. Against 3 measured activation energies of hydrides' and HCl's sticking on Si(001) and Ge(001), with zero-point terms added and the lowest of our mechanisms for each, r²SCAN+rVV10 was off by 0.33 eV on average (98% of their mean size), and too low in each. On the same structures the error was 0.26 eV (77%) in HSE06-D3(BJ), 0.21 eV (62%) in rev-vdW-DF2, 0.19 eV (57%) in RPBE. An apparent activation energy of sticking is only a rough measure of the saddle's energy from the gas.", "In 94 random steps of this kind, a second search with two to four times the tries found a path more than 0.1 eV lower, or one with no barrier, in 6, where barriers averaged 1.0 eV. Six slower ones hadn't ended, and neither search can find a mechanism that wasn't among its routes.", "On our structures, mostly of non-metals, VASP's single points repeated 133 of r²SCAN+rVV10's barriers to 0.008 eV on average (1% of their mean size), and 159 reaction energies to 0.012 eV (1%). A finer k-mesh moved such values by under 0.01 eV on average (under 1%), and by 0.17 eV at most.", "Energies are electronic ones, extrapolated to no smearing, with no zero-point, thermal or entropy terms and no spin–orbit coupling. They hold for this slab and coverage, and the slab's size wasn't varied for this case."], "reacting_bonds": {"site_and_mechanism": "In(CH₃)₂ goes to the P atom and CH₃ to the In atom", "bonds_to_form": ["In125–P3", "C126–In2"], "bonds_to_break": ["In125–C126"]}, "outcome": "One saddle was found on the path.", "values": [{"quantity": "barrier", "definition": "The energy of the saddle less that of the adsorbed complex. The path itself starts 0.05 eV above the latter, and no barrier between those two was calculated.", "eV": null}, {"quantity": "saddle's energy from the gas", "definition": "The energy of the saddle less that of the reactants apart. It's negative where the saddle lies below the gas's level.", "eV": null}, {"quantity": "reverse barrier", "definition": "The energy of the saddle less that of the path's end.", "eV": null}, {"quantity": "adsorption energy", "definition": "The energy of the adsorbed complex less that of the reactants apart. It's negative where the gas binds, before it reacts. Only places near the reacting sites were searched.", "eV": {"r²SCAN+rVV10": -0.95, "HSE06-D3(BJ)": -1.08, "rev-vdW-DF2": -0.77, "RPBE": -0.15, "ωB97M-V": -0.92}, "agreement": "The slab's 4 methods with dispersion agree on the sign, and span 0.31 eV, or 33% of r²SCAN+rVV10's value. RPBE, without dispersion, has the same sign as r²SCAN+rVV10.", "zero_point_term_to_add_eV": {"r²SCAN+rVV10": 0.02}}, {"quantity": "reaction energy", "definition": "The energy of the path's end less that of the reactants apart. It's negative where the step releases energy. The product is the minimum in which this path ends, and may not be the lowest.", "eV": {"r²SCAN+rVV10": -1.38, "HSE06-D3(BJ)": -1.5, "rev-vdW-DF2": -1.17, "RPBE": -0.66, "ωB97M-V": -1.38}, "agreement": "The slab's 4 methods with dispersion agree on the sign, and span 0.33 eV, or 24% of r²SCAN+rVV10's value. RPBE, without dispersion, has the same sign as r²SCAN+rVV10.", "zero_point_term_to_add_eV": {"r²SCAN+rVV10": 0.04}}, {"quantity": "reaction energy to the lowest product found", "definition": "The same equation's energy, to the lowest product of a separate search over sites and conformers, which a learned potential proposed and DFT relaxed. No path to that product was calculated. This case's series take this value. Its route or site, before it relaxed: In(CH₃)₂ goes to the P atom and CH₃ to the In atom. In it In2 is bonded to C126, P3, In11 and In10; P3 is bonded to In125, In15, In14 and In2; In125 is bonded to C130, C134 and P3; C126 is bonded to H129, H127, H128 and In2. It's the lower of the two in r²SCAN+rVV10, but in RPBE the product of the plain reaction energy lies lower.", "eV": {"r²SCAN+rVV10": -1.45, "HSE06-D3(BJ)": -1.62, "rev-vdW-DF2": -1.24, "RPBE": -0.62, "ωB97M-V": -1.47}, "agreement": "The slab's 4 methods with dispersion agree on the sign, and span 0.38 eV, or 26% of r²SCAN+rVV10's value. RPBE, without dispersion, has the same sign as r²SCAN+rVV10."}], "notes": ["No rate is given, since the barrier or the vibrations that were calculated don't support one."], "states": {"about": "All of these are r²SCAN+rVV10's, unless a key names another method. An atom's number is its place in the cell, and a bonded neighbour is any atom within about 1.3 times the sum of the covalent radii, which at a saddle can be a mere contact. Energies count from the surface before the step, with any arriving gas far away. An imaginary wavenumber is from DFT's curvature along a direction that the optimiser's model gave, so its size is a lower limit. A slab's gap and edges are those of the whole thin slab at its k-points, surface states and underside included, so they aren't the material's own. Those points omit Γ, so they can overstate even the slab's gap, and serve only to compare states. Where a molecule has no bound empty level, its LUMO is a state of its box. The dipole is the whole cell's, and is positive where its positive end is on top.", "in_order": [{"state": "the surface before the step", "is": "a minimum", "bonded_neighbours_Å": {"In2": "P3 2.56, In11 2.82, In10 2.82", "P3": "In15 2.56, In14 2.56, In2 2.56"}, "bader_charges_e": {"In2": 0.45, "P3": -0.83}, "gap_eV": {"r²SCAN+rVV10": 1.38, "HSE06-D3(BJ)": 1.7}, "band_edges_from_the_vacuum_eV": {"r²SCAN+rVV10": {"highest_filled": -4.67, "lowest_empty": -3.29}, "HSE06-D3(BJ)": {"highest_filled": -4.77, "lowest_empty": -3.07}}, "dipole_e_Å": 0.25}, {"state": "the arriving gas", "is": "a molecule of InC₃H₉", "lengths_Å": {"In125–C126": 2.17}, "bonded_neighbours_Å": {"In125": "C134 2.17, C130 2.17, C126 2.17", "C126": "H128 1.09, H129 1.09, H127 1.09, In125 2.17"}, "bader_charges_e": {"In125": 1.23, "C126": -0.38}, "homo_lumo_gap_eV": {"r²SCAN+rVV10": 4.76, "HSE06-D3(BJ)": 5.4}}, {"state": "the adsorbed complex", "is": "a minimum off the path, the lowest that was found with the gas whole, which may lie at another site", "energy_eV": -0.95, "lengths_Å": {"In125–C126": 2.18, "In125–P3": 2.76, "H136–In4": 2.79}, "bonded_neighbours_Å": {"P3": "In15 2.57, In14 2.57, In2 2.59, In125 2.76", "In4": "P1 2.60, In18 2.81, In19 2.82", "In125": "C126 2.18, C130 2.20, C134 2.22, P3 2.76", "C126": "H128 1.09, H129 1.09, H127 1.09, In125 2.18", "H136": "C134 1.09"}, "bader_charges_e": {"P3": -0.92, "In4": 0.51, "In125": 1.22, "C126": -0.36, "H136": -0.03, "sum over the atoms from the gas": -0.16}, "gap_eV": {"r²SCAN+rVV10": 1.37, "HSE06-D3(BJ)": 1.71}, "dipole_e_Å": -0.1}, {"state": "the path's start", "is": "a minimum", "energy_eV": -0.9, "lengths_Å": {"In125–P3": 2.72, "C126–In2": 2.99, "In125–C126": 2.22}}, {"state": "the saddle", "is": "a saddle", "energy_eV": -0.71, "lengths_Å": {"In125–P3": 2.66, "C126–In2": 2.51, "In125–C126": 2.44}, "angles_deg": {"C126–In125–P3": 79, "In125–C126–In2": 108}, "imaginary_wavenumber_per_cm": 416, "bonded_neighbours_Å": {"In2": "C126 2.51, P3 2.68, In11 2.83, In10 2.83", "P3": "In15 2.55, In14 2.55, In125 2.66, In2 2.68", "In125": "C130 2.17, C134 2.17, C126 2.44, P3 2.66", "C126": "H127 1.08, H128 1.08, H129 1.08, In125 2.44, In2 2.51"}, "bader_charges_e": {"In2": 0.55, "P3": -0.98, "In125": 1.2, "C126": -0.47, "sum over the atoms from the gas": -0.01}, "gap_eV": {"r²SCAN+rVV10": 1.38, "HSE06-D3(BJ)": 1.73}, "dipole_e_Å": 0.28}, {"state": "the path's end", "is": "a minimum", "energy_eV": -1.38, "lengths_Å": {"In125–P3": 2.5, "C126–In2": 2.19, "In125–C126": 3.42}, "bonded_neighbours_Å": {"In2": "C126 2.19, P3 2.72, In11 2.84, In10 2.84", "P3": "In125 2.50, In15 2.57, In14 2.57, In2 2.72", "In125": "C134 2.16, C130 2.16, P3 2.50", "C126": "H127 1.09, H128 1.09, H129 1.09, In2 2.19"}, "bader_charges_e": {"In2": 0.65, "P3": -0.99, "In125": 1.16, "C126": -0.36, "sum over the atoms from the gas": 0.01}, "gap_eV": {"r²SCAN+rVV10": 1.36, "HSE06-D3(BJ)": 1.7}, "dipole_e_Å": 0.5}]}, "structures": {"about": "Positions in Å of the reacting groups and the atoms that hold them, with the vacuum along +z. The slab is periodic in its plane, so two bonded atoms may be printed a cell apart. The minima and saddles are r²SCAN+rVV10's.", "the path's start": "In2 8.39 7.35 15.60; P3 8.39 9.94 15.66; In10 6.04 6.27 14.46; In11 10.74 6.30 14.44; In14 6.38 10.35 14.13; In15 10.40 10.33 14.13; In125 8.45 10.22 18.37; C126 8.48 8.00 18.52; H127 8.51 7.55 19.51; H128 7.57 7.62 18.04; H129 9.38 7.63 17.99; C130 6.53 11.17 18.76; H131 6.33 11.24 19.83; H132 6.51 12.18 18.34; H133 5.73 10.59 18.30; C134 10.36 11.24 18.64; H135 11.15 10.71 18.10; H136 10.30 12.26 18.26; H137 10.64 11.29 19.70", "the saddle": "In2 8.39 7.22 15.83; P3 8.39 9.89 15.61; In10 6.11 6.27 14.46; In11 10.68 6.31 14.45; In14 6.37 10.35 14.13; In15 10.42 10.33 14.12; In125 8.41 10.43 18.22; C126 8.40 7.99 18.23; H127 8.41 7.30 19.06; H128 7.44 8.20 17.77; H129 9.36 8.19 17.76; C130 6.44 11.15 18.75; H131 6.29 11.14 19.83; H132 6.30 12.16 18.39; H133 5.68 10.51 18.29; C134 10.40 11.13 18.72; H135 11.14 10.50 18.22; H136 10.54 12.15 18.37; H137 10.57 11.10 19.79", "the path's end": "In2 8.39 7.16 16.09; P3 8.39 9.82 15.52; In10 6.21 6.29 14.48; In11 10.57 6.33 14.48; In14 6.31 10.34 14.10; In15 10.47 10.31 14.09; In125 8.41 10.77 17.83; C126 8.40 7.38 18.27; H127 8.40 6.41 18.79; H128 7.50 7.93 18.58; H129 9.29 7.93 18.58; C130 6.46 11.14 18.67; H131 6.46 11.06 19.75; H132 6.14 12.15 18.40; H133 5.74 10.44 18.25; C134 10.38 11.12 18.65; H135 11.08 10.41 18.21; H136 10.70 12.13 18.39; H137 10.39 11.01 19.73"}, "run_times": ["relaxations with the learned potential PET-MAD and D3(BJ) (124 atoms): 37 s on 8 vCPUs (AMD EPYC).", "search for the step's paths with the learned potential PET-MAD and D3(BJ) (137 atoms): 3,890 s on 16 vCPUs (AMD EPYC).", "r²SCAN+rVV10 relaxation in our DFT code, with the learned potential PET-MAD choosing the steps, 7 runs (124 to 137 atoms): 104 to 407 s each on 16 vCPUs (AMD EPYC, Intel Xeon).", "r²SCAN+rVV10 single point in our DFT code, with a search for lower electronic states, 10 runs (124 to 137 atoms): 183 to 469 s each on 16 vCPUs (AMD EPYC, AMD EPYC 9755, AMD EPYC 9R45, Intel Xeon).", "r²SCAN+rVV10 relaxation of a molecule in our DFT code, with the learned potential PET-MAD choosing the steps (13 atoms): 17 s on 8 vCPUs (AMD EPYC).", "r²SCAN+rVV10 single point of a molecule in our DFT code, with a search for lower electronic states (13 atoms): 26 s on 8 vCPUs (AMD EPYC).", "r²SCAN+rVV10 search for saddles and their ends in our DFT code, with the learned potential PET-MAD choosing the steps (137 atoms): 3,937 s on 16 vCPUs (AMD EPYC).", "search for the lowest product with the learned potential PET-MAD and D3(BJ) (137 atoms): 385 s on 16 vCPUs (Intel Xeon).", "rev-vdW-DF2 single point in our DFT code, with a search for lower electronic states, 2 runs (124 to 137 atoms): 137 to 200 s each on 16 vCPUs (AMD EPYC, Intel Xeon).", "RPBE single point in our DFT code, with a search for lower electronic states, 2 runs (124 to 137 atoms): 114 to 253 s each on 16 vCPUs (AMD EPYC, Intel Xeon).", "HSE06-D3(BJ) single point in our DFT code, with a search for lower electronic states (137 atoms): 37 s on one H100.", "ωB97M-V single point in our DFT code, with a search for lower electronic states (137 atoms): 111 s on one H100.", "rev-vdW-DF2 single point of a molecule in our DFT code, with a search for lower electronic states (13 atoms): 21 s on 8 vCPUs (AMD EPYC).", "RPBE single point of a molecule in our DFT code, with a search for lower electronic states (13 atoms): 12 s on 8 vCPUs (AMD EPYC).", "HSE06-D3(BJ) single point of a molecule in our DFT code, with a search for lower electronic states (13 atoms): 28 s on 8 vCPUs (AMD EPYC).", "ωB97M-V single point of a molecule in our DFT code, with a search for lower electronic states (13 atoms): 71 s on 8 vCPUs (AMD EPYC).", "HSE06-D3(BJ) single point in our DFT code, with a search for lower electronic states (124 atoms): 2,282 s on 16 vCPUs (Intel Xeon).", "a run of our DFT code that needed more memory, 2 runs (124 to 137 atoms): 866 to 2,548 s each on 16 vCPUs (AMD EPYC, Intel Xeon).", "ωB97M-V single point in our DFT code, with a search for lower electronic states (124 atoms): 4,007 s on 32 vCPUs (AMD EPYC 9755).", "rev-vdW-DF2 single points on 3 structures in our DFT code, with a search for lower electronic states (137 atoms): 1,115 s on 16 vCPUs (AMD EPYC 9755).", "RPBE single points on 3 structures in our DFT code, with a search for lower electronic states (137 atoms): 580 s on 16 vCPUs (Intel Xeon 6975P-C).", "HSE06-D3(BJ) single points on 3 structures in our DFT code, with a search for lower electronic states (137 atoms): 4,933 s on 16 vCPUs (AMD EPYC).", "ωB97M-V single points on 3 structures in our DFT code, with a search for lower electronic states (137 atoms): 12,159 s on 32 vCPUs (AMD EPYC 9755).", "r²SCAN+rVV10 force constants by finite differences in our DFT code, 4 runs (124 to 137 atoms): 1,588 to 5,623 s each on 16 vCPUs (AMD EPYC, Intel Xeon, Intel Xeon Platinum 8488C).", "r²SCAN+rVV10 force constants by finite differences in our DFT code (13 atoms): 400 s on 8 vCPUs (AMD EPYC)."]}